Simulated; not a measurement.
{"formula": "BiCuO2", "space_group": "Immm", "property": "Bader charges", "method": {"name": "r²SCAN, with Bader's analysis of the density", "program": "our DFT code", "known_error": "In our tests on over 100 crystals, our DFT code's and VASP's mean charges of an element differed by 0.01 e in the median, and by about 0.3 e at most, in perchlorates, where our DFT code's match a calculation with all the electrons."}, "notes": ["A Bader charge is not an oxidation state: in a salt it's usually smaller, and in an alloy it also counts how the atoms share the space.", "Our own script averages the atoms' charges, and gives any maximum of the density on a bond between two like atoms of a non-metal or metalloid to those atoms.", "The values leave out spin–orbit coupling.", "The remaining notes are on the crystal's structure and ground state.", "r²SCAN binds monovalent Cu in oxides too weakly against divalent Cu and the metal, by about 0.1 eV for each Cu atom in our test against measurement. So it makes Cu₂O unstable against CuO and Cu, though the real one is stable.", "r²SCAN puts Cu's and Ag's filled d levels too high, so such a compound's gap is typically 0.8 to 1.5 eV too narrow, and can close."], "caution": "The crystal's structure or ground state is in some doubt; see the notes after the results.", "values": {"mean_charges_e": {"Bi": 1.88, "Cu": 0.57, "O": -1.22}, "mean_basin_volumes_Å3": {"Bi": 19.9, "Cu": 18.4, "O": 13.8}}, "structure": {"cell": {"a": 3.999, "b": 5.915, "c": 11.15}, "sites": [["Bi", "4i", 0, 0, 0.3053], ["Cu", "4g", 0, 0.2204, 0], ["O", "8l", 0, 0.2518, 0.162]], "relaxed_in": "r²SCAN", "starting_structure": "a calculated one from the Alexandria database"}, "ground_state": {"method": "r²SCAN", "program": "our DFT code", "energy_above_hull_meV_per_atom": 95, "magnetic_order": "none"}, "notes_on_the_results": {"notes": ["The remaining notes are on the crystal's structure and ground state.", "Another structure of this formula, one from the Materials Project in space group P2_1/m, lies 46 meV per atom below the crystal."]}, "run_times": {"this_property": ["Our DFT code, r²SCAN single point with Bader charges (8 atoms, 320 k-points): 18 s on 4 vCPUs (AMD EPYC)."]}}